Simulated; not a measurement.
{"material": "amorphous Zn₅₂Ga₂₈Sn₁₁Al₉ oxide", "family": "amorphous oxide semiconductors", "design": {"base": "Zn", "second": "Al", "second_percent": 9, "third": "Ga", "third_percent": 28, "fourth": "Sn", "fourth_percent": 11}, "nominal_atomic_percent": {"Al": 3.92, "Ga": 12.2, "O": 56.43, "Sn": 4.79, "Zn": 22.66}, "method": "One cell of this glass, which learned potentials quenched from the melt and DFT then relaxed. One cell's values scatter about the glass's. Springs kept the hot anions from pairing. So fast a quench leaves more disorder than a real glass has, and the composition may really crystallise or unmix. VASP then calculated the cells in r²SCAN+rVV10 at one k-point, without spin. A cell counts as relaxed if no force is over 0.15 eV/Å. A learned potential proposes how the ions follow a strain or a field, and directions in which it slides are pinned. That can leave one cell's modulus a fifth too high. The moduli are Voigt's averages, an upper bound. Neighbours are counted within 1.32 times the cation's usual distance to its three nearest anions, and their means are over the cations. The mean bond length averages each kind of bond's median. The formation energy is from the elements' crystals and molecules, whose runs had their own cutoff and k-meshes, with no correction. The electrons' responses are plain r²SCAN's. ε∞ is from our DFT code, by perturbation theory on a 3×3×3 mesh, with the cells as VASP had relaxed them. The ions' part of κ is VASP's, with Born charges from a finite field at one k-point. The spectrum is VASP's, of independent electrons on a 3×3×3 mesh, with the empty bands raised by HSE06's shift. Tauc's line is fitted where α is 30,000 to 200,000 per cm, and no gap is given where it ends well below the cells' lowest transitions. The index is at 633 nm, from our DFT code's ε∞, with that spectrum's dispersion.", "check_against_measurements": {"summary": "Against measurements on dense films and bulk glasses of oxides and oxynitrides, this method's mean error, and its root-mean-square error in a change, were: density 1% low and 5% (45 cases); Young's modulus 18% low and 21% (29 cases); index 1% high and 3% (34 cases); dielectric constant κ 3% low and 37% (76 cases); Tauc gap 13% low and 23% (31 cases, and 1 with no value). Over amorphous materials of all sorts, they were 1% high and 2% for 50 bond lengths, and 1% high and 13% for 53 coordination numbers. No formation energy or thermal conductivity was compared. Those cases had ε∞ from VASP's finite field at one k-point, so the index and κ with our DFT code's ε∞ haven't been compared with measurements.", "properties": {"density": {"bar": "met", "least_change_taken_as_resolved": "12%"}, "Young's modulus": {"bar": "missed, with an error in a change of 21% (23% among films), against a bar of 11% and 64% for predicting no change", "least_change_taken_as_resolved": "26%"}, "refractive index": {"bar": "missed, with an error in a change of 4.1% among films, against a bar of 3.5% and 19% for predicting no change", "least_change_taken_as_resolved": "7%"}, "dielectric constant κ": {"bar": "missed, with an error in a change of 37% (45% among films), against a bar of 15% and 90% for predicting no change", "least_change_taken_as_resolved": "57%"}, "mean bond length": {"bar": "missed, with an error in a change of 2.7% among films, against a bar of 2% and 22% for predicting no change", "least_change_taken_as_resolved": "4%"}, "mean coordination number": {"bar": "missed, with an error in a change of 13% (15% among films), against a bar of 10% and 69% for predicting no change", "least_change_taken_as_resolved": "17%"}}}, "atoms_in_the_cell": {"Al": 4, "Ga": 12, "O": 54, "Sn": 4, "Zn": 22}, "density_g_per_cm3": 5.139, "youngs_modulus_gpa": 102.465, "mean_coordination": 4.476, "mean_bond_length_angstrom": 1.948, "formation_energy_ev_per_atom": -1.879, "static_dielectric_constant": 10.99, "refractive_index": 1.95, "bulk_modulus_gpa": 96.028, "shear_modulus_gpa": 38.749, "electronic_dielectric_constant": 3.662, "hse06_gap_between_levels_at_gamma_ev": 2.958, "failures": [], "structure_from_the_learned_potential": {"cubic_cell_side_angstrom": 10.652, "positions_angstrom": {"Al": [[0.804, 4.299, 1.673], [8.449, 5.769, 2.04], [0.177, 2.387, 4.242], [4.985, 8.724, 8.256]], "Ga": [[4.746, 2.267, 8.752], [4.382, 5.927, 4.904], [2.943, 0.384, 3.578], [2.503, 1.528, 6.59], [2.421, 5.548, 7.768], [3.593, 4.457, 10.55], [5.028, 1.832, 1.294], [7.944, 0.491, 4.285], [5.455, 4.435, 7.26], [1.981, 7.993, 4.701], [1.492, 7.763, 9.891], [9.755, 2.645, 10.054]], "O": [[8.079, 10.127, 2.764], [8.594, 7.752, 6.882], [3.724, 0.899, 5.333], [5.682, 0.18, 0.72], [3.924, 5.313, 6.659], [2.343, 5.02, 1.258], [5.383, 8.133, 1.18], [1.158, 0.864, 3.941], [4.427, 1.525, 3.019], [10.061, 5.394, 1.459], [2.778, 10.589, 1.694], [3.852, 2.547, 0.053], [0.608, 8.661, 3.615], [5.831, 7.21, 8.595], [3.294, 9.186, 4.059], [7.59, 5.78, 0.487], [9.395, 1.768, 3.169], [8.909, 10.448, 8.419], [7.056, 4.907, 6.544], [1.589, 2.901, 5.779], [10.399, 7.083, 9.409], [3.915, 9.487, 9.403], [6.437, 1.897, 9.323], [4.864, 5.461, 0.705], [6.664, 10.023, 5.26], [2.559, 6.28, 4.443], [0.971, 8.254, 6.224], [4.821, 4.152, 4.247], [10.264, 9.45, 1.193], [1.332, 0.138, 6.786], [0.178, 2.225, 8.58], [0.912, 9.442, 9.272], [8.119, 7.363, 2.752], [0.561, 2.931, 0.525], [2.411, 4.347, 9.139], [7.025, 2.124, 4.413], [9.674, 3.111, 5.47], [9.199, 10.567, 5.529], [6.365, 9.894, 8.097], [6.392, 3.097, 1.419], [3.091, 1.644, 8.328], [8.717, 1.313, 0.145], [2.467, 7.965, 0.846], [4.953, 6.444, 3.17], [5.191, 2.648, 6.814], [7.736, 4.698, 3.254], [0.766, 5.349, 6.856], [3.971, 8.863, 6.864], [5.729, 7.242, 5.48], [0.792, 3.808, 3.363], [5.236, 4.145, 9.063], [8.731, 4.01, 9.464], [7.801, 9.074, 10.508], [2.541, 7.172, 8.557]], "Sn": [[7.281, 0.189, 9.754], [4.057, 9.484, 0.654], [5.07, 2.291, 4.829], [7.943, 9.637, 6.825]], "Zn": [[9.373, 5.674, 10.167], [9.504, 8.645, 2.883], [6.924, 6.769, 7.042], [1.36, 9.282, 1.898], [0.399, 10.103, 5.19], [6.903, 3.835, 10.185], [1.532, 4.719, 4.941], [0.12, 0.307, 8.259], [9.674, 8.935, 9.999], [3.522, 6.517, 1.842], [6.047, 6.775, 10.45], [7.899, 2.822, 2.603], [0.048, 3.452, 7.058], [9.568, 0.518, 1.698], [6.608, 7.263, 3.833], [2.225, 9.125, 7.602], [4.87, 9.24, 5.271], [5.671, 4.713, 2.457], [10.433, 7.073, 7.246], [8.012, 3.952, 5.191], [6.98, 9.087, 1.61], [1.9, 2.485, 9.689]]}}, "structure_relaxed_by_dft": {"cubic_cell_side_angstrom": 10.634, "positions_angstrom": {"Al": [[0.804, 4.284, 1.673], [8.443, 5.764, 2.03], [0.18, 2.392, 4.243], [4.963, 8.68, 8.225]], "Ga": [[4.739, 2.252, 8.733], [4.378, 5.928, 4.894], [2.936, 0.396, 3.557], [2.5, 1.523, 6.583], [2.405, 5.533, 7.757], [3.59, 4.451, 10.523], [5.026, 1.828, 1.287], [7.951, 0.519, 4.275], [5.439, 4.441, 7.254], [1.99, 7.983, 4.694], [1.489, 7.743, 9.886], [9.729, 2.634, 10.047]], "O": [[8.067, 10.113, 2.761], [8.59, 7.752, 6.861], [3.724, 0.882, 5.324], [5.678, 0.173, 0.713], [3.904, 5.304, 6.642], [2.335, 5.01, 1.248], [5.372, 8.121, 1.186], [1.153, 0.872, 3.925], [4.422, 1.537, 3.013], [10.047, 5.376, 1.445], [2.772, 10.59, 1.667], [3.84, 2.535, 0.052], [0.602, 8.659, 3.615], [5.808, 7.169, 8.578], [3.296, 9.177, 4.025], [7.583, 5.772, 0.479], [9.377, 1.764, 3.171], [8.885, 10.423, 8.409], [7.053, 4.894, 6.546], [1.589, 2.9, 5.764], [10.378, 7.078, 9.388], [3.917, 9.471, 9.375], [6.439, 1.886, 9.29], [4.858, 5.454, 0.712], [6.647, 10.047, 5.248], [2.554, 6.268, 4.416], [0.981, 8.234, 6.224], [4.829, 4.15, 4.239], [10.248, 9.433, 1.176], [1.321, 0.137, 6.767], [0.176, 2.213, 8.578], [0.926, 9.433, 9.262], [8.114, 7.353, 2.743], [0.552, 2.896, 0.551], [2.393, 4.316, 9.118], [7.014, 2.147, 4.405], [9.654, 3.094, 5.469], [9.191, 10.557, 5.53], [6.345, 9.852, 8.079], [6.392, 3.092, 1.405], [3.083, 1.611, 8.324], [8.683, 1.302, 0.156], [2.467, 7.952, 0.86], [4.958, 6.453, 3.167], [5.173, 2.647, 6.805], [7.725, 4.697, 3.244], [0.748, 5.337, 6.843], [3.949, 8.826, 6.829], [5.736, 7.243, 5.484], [0.786, 3.812, 3.364], [5.219, 4.138, 9.057], [8.717, 4.003, 9.432], [7.773, 9.039, 10.495], [2.564, 7.15, 8.566]], "Sn": [[7.256, 0.172, 9.742], [4.045, 9.462, 0.646], [5.062, 2.288, 4.826], [7.923, 9.629, 6.806]], "Zn": [[9.358, 5.666, 10.132], [9.488, 8.643, 2.872], [6.937, 6.756, 7.038], [1.358, 9.278, 1.899], [0.399, 10.077, 5.179], [6.892, 3.835, 10.162], [1.514, 4.727, 4.945], [0.114, 0.301, 8.242], [9.644, 8.92, 9.97], [3.504, 6.499, 1.86], [6.042, 6.775, 10.443], [7.894, 2.828, 2.588], [0.043, 3.436, 7.061], [9.567, 0.522, 1.695], [6.617, 7.246, 3.839], [2.223, 9.121, 7.605], [4.859, 9.269, 5.255], [5.659, 4.708, 2.449], [10.414, 7.068, 7.235], [7.991, 3.942, 5.176], [6.964, 9.071, 1.627], [1.9, 2.447, 9.702]]}}, "run_times": ["r²SCAN response to a field in our DFT code, 4 runs (96 to 101 atoms): 25 to 32 s each on one H100."]}